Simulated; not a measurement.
{"formula": "Y6AuS5", "space_group": "C2/m", "property": "optical response and colour of a metal", "method": {"name": "r²SCAN", "program": "dft", "known_error": "In our tests on 21 metals, its reflectance near 633 nm missed the measured one by 4 percentage points in the median, but by 19 to 28 in copper, TiN and AuAl₂, and in an earlier test by 38 in VN."}, "notes": ["The spectrum is that of independent particles, without local fields or spin–orbit coupling. The free electrons' damping isn't calculated, but taken as 0.1 eV. The transitions between bands are smeared by 0.1 eV, and their lifetimes, which would smooth peaks and dips, are left out.", "A reflectance is a flat surface's at normal incidence, and the colour is that of its mirror reflection in daylight. They and ε are means over polarisations. The film is free-standing and has that mean ε, and the sunlight is AM1.5G. The sphere is far smaller than the wavelength, and a value for a range is a mean over photon energy.", "The lowest plasmon is taken as the first energy at which ε₁ rises through zero with an ε₂ under 2, or under 5 if that zero is sharp. The strongest peak of energy loss can lie far higher. Over 8 eV ε₁ often grazes zero, so the plasmon can be many eV wide, and another zero could have counted. Its energy hasn't been tested against measurement."], "values": {"unscreened_plasma_energy_of_free_electrons_eV": 2.55, "least_unscreened_plasma_energy_over_polarisations_eV": 2.16, "polarisation_of_plasmon_and_onset": "in the direction in which the crystal conducts best", "lowest_plasmon_eV": 12.57, "interband_onset_eV": null, "reflectance_percent": {"450 nm": 42, "550 nm": 57, "633 nm": 62, "650 nm": 62}, "permittivity_at_633_nm": {"ε1": -7.7, "ε2": 12}, "interband_ε2": {"0.5 eV": 33, "0.75 eV": 34, "1 eV": 34, "1.25 eV": 30, "1.5 eV": 23, "2 eV": 11, "3 eV": 3.3, "5 eV": 4.1}, "plasmonic_quality_−ε1/ε2_at_633_nm": 0.67, "colour_CIELAB": {"L*": 80, "a*": 0, "b*": 15, "C*": 15}, "sunlight_absorbed_by_an_opaque_piece_percent": 44, "daylight_through_a_10_nm_film_percent": 46, "width_of_hyperbolic_range_eV": 0.0, "absorption_of_a_small_sphere_in_water_um2_per_um3": {"400 to 700 nm": 41, "700 to 1350 nm": 5.7}, "mean_interband_ε2_from_800_to_2500_nm": 32}, "structure": {"cell": {"a": 6.866, "b": 11.893, "c": 6.857, "beta": 109.41}, "sites": [["Y", "4i", 0.2534, 0, 0.7479], ["Y", "8j", 0.2484, 0.3311, 0.7494], ["Au", "2a", 0, 0, 0], ["S", "2d", 0, 0.5, 0.5], ["S", "4g", 0, 0.3343, 0], ["S", "4h", 0, 0.1683, 0.5]], "relaxed_in": "r²SCAN", "starting_structure": "a calculated one from the Alexandria database"}, "ground_state": {"method": "r²SCAN", "program": "dft", "energy_above_hull_meV_per_atom": 0, "magnetic_order": "none"}, "notes_on_the_results": {"notes": ["The free electrons' plasma energy is 2.55 eV (2.8 at 40° from c, 2.7 at 20° from a and 2.2 along b). The plasmon is given for light polarised in the direction in which the crystal conducts best. That polarisation's ε₁ first rises through zero at 0.45 eV, but with an ε₂ of 31 that is too damped to count as a plasmon. The lowest zero that is sharp, or has little loss, is the plasmon at 12.57 eV.", "For light polarised in the direction in which the crystal conducts best, the ε₂ of the transitions between bands is already over 1 at 0.3 eV, the lowest energy that is looked at, so no onset is given. A clear window, in which it stays under 1 just above the plasmon, is looked for only where the plasmon lies under 5 eV.", "At 633 nm, by axis, ε is −11 + 12i at 25° from a, −7.9 + 11i along b and −4.5 + 12i at 44° from c. Depending on the polarisation, the reflectance runs from 55 to 68%, a contrast of 13 points.", "Between 0.5 and 5 eV, a small sphere of it in water absorbs with its most prominent peak at 2.80 eV, where its cross-section for each volume is 63 μm² per μm³ and ε is −2.1 + 3.8i for the polarisation that absorbs most. The sphere's plasmon needs ε₁ near −3.5 and a small ε₂.", "From 1.09 eV to 1.30 eV, ε₁ is negative for one polarisation and positive for another, and that is the widest of several such stretches. But to count as hyperbolic it has to be larger in size than ε₂ in both, and no such range is 0.05 eV wide. Within that stretch it comes nearest at 1.22 eV, where ε is −2.1 + 31i along b and 2.1 + 29i at 19° from a."]}, "run_times": {"this_property": ["r²SCAN single point with independent-particle optics (12 atoms, 294 k-points, 105 empty bands, k·p interpolation between the k-points): 33 min on 16 vCPUs (AMD EPYC)."]}}